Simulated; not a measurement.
{"formula": "TlCaLaBr6", "space_group": "P-31c", "property": "band gap", "method": {"name": "HSE06, without phonons or spin–orbit coupling, but for the values that name the coupling", "program": "dft", "known_error": "In our tests on ten halides of Tl or Pb, HSE06 without spin–orbit coupling missed the measured gap by 0.3 eV on average, either way."}, "notes": ["The change that spin–orbit coupling makes to the gap is from HSE06 made self-consistent with it.", "In our tests on five halides of Tl or Pb, HSE06's gap with the coupling was 0.4 to 1.0 eV narrower than the measured one."], "structure": {"cell": {"a": 7.561, "c": 13.561}, "sites": [["Tl", "2b", 0, 0, 0], ["Ca", "2c", "1/3", "2/3", 0.25], ["La", "2d", "2/3", "1/3", 0.25], ["Br", "12i", 0.006, 0.3712, 0.128]], "relaxed_in": "r²SCAN+rVV10", "starting_structure": "a calculated one from the Alexandria database"}, "values": {"band_gap_eV": 4.54, "gap_type": "indirect", "valence_top_at": "Γ", "conduction_bottom_at": "M", "least_direct_gap_eV": 4.75, "least_direct_gap_at": "Γ", "band_gap_with_spin_orbit_eV": 4.35, "gap_type_with_spin_orbit": "indirect, but nearly direct", "least_direct_gap_with_spin_orbit_eV": 4.38}, "ground_state": {"method": "r²SCAN+rVV10", "program": "dft", "energy_above_hull_meV_per_atom": 67, "band_gap_eV": 3.71, "band_gap_with_spin_orbit_eV": 3.6, "magnetic_order": "none"}, "run_times": {"this_property": ["HSE06 single point with band energies (18 atoms, 12 k-points, bands at 2 k-points): 21 s on 16 vCPUs (AMD EPYC).", "HSE06 single point (18 atoms, 12 k-points): 12 s on 16 vCPUs (AMD EPYC).", "HSE06+SOC single point (18 atoms, 12 k-points): 1.8 min on 16 vCPUs (Intel Xeon).", "Together these used 38 vCPU-minutes."]}}